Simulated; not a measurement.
{"material": "amorphous Si₇₁B₂₃P₆ oxide", "family": "silicate glasses and oxynitrides", "design": {"base": "Si", "second": "P", "second_percent": 6, "third": "B", "third_percent": 23, "fourth": null, "fourth_percent": 0, "nitrogen": 0}, "nominal_atomic_percent": {"B": 7.89, "O": 65.69, "P": 2.06, "Si": 24.36}, "method": "One cell of this glass, which learned potentials quenched from the melt and DFT then relaxed. One cell's values scatter about the glass's. Springs kept the hot anions from pairing. So fast a quench leaves more disorder than a real glass has, and the composition may really crystallise or unmix. VASP then calculated the cells in r²SCAN+rVV10 at one k-point, without spin. A cell counts as relaxed if no force is over 0.15 eV/Å. A learned potential proposes how the ions follow a strain or a field, and directions in which it slides are pinned. That can leave one cell's modulus a fifth too high. The moduli are Voigt's averages, an upper bound. Neighbours are counted within 1.32 times the cation's usual distance to its three nearest anions, and their means are over the cations. The mean bond length averages each kind of bond's median. The formation energy is from the elements' crystals and molecules, whose runs had their own cutoff and k-meshes, with no correction. The electrons' responses are plain r²SCAN's. The spectrum is of independent electrons on a finer mesh, with the empty bands raised by HSE06's shift. Tauc's line is fitted where α is 30,000 to 200,000 per cm, and no gap is given where it ends well below the cells' lowest transitions. The index is at 633 nm, from ε∞ in a finite field, with that spectrum's dispersion.", "check_against_measurements": {"summary": "Against measurements on dense films and bulk glasses of oxides and oxynitrides, this method's mean error, and its root-mean-square error in a change, were: density 1% low and 5% (45 cases); Young's modulus 18% low and 21% (29 cases); index 1% high and 3% (34 cases); dielectric constant κ 3% low and 37% (76 cases); Tauc gap 13% low and 23% (31 cases, and 1 with no value). Over amorphous materials of all sorts, they were 1% high and 2% for 50 bond lengths, and 1% high and 13% for 53 coordination numbers. No formation energy or thermal conductivity was compared.", "properties": {"density": {"bar": "met", "least_change_taken_as_resolved": "12%"}, "Young's modulus": {"bar": "missed, with an error in a change of 21% (23% among films), against a bar of 11% and 64% for predicting no change", "least_change_taken_as_resolved": "26%"}, "refractive index": {"bar": "missed, with an error in a change of 4.1% among films, against a bar of 3.5% and 19% for predicting no change", "least_change_taken_as_resolved": "7%"}, "dielectric constant κ": {"bar": "missed, with an error in a change of 37% (45% among films), against a bar of 15% and 90% for predicting no change", "least_change_taken_as_resolved": "57%"}, "Tauc gap": {"bar": "missed, with an error in a change of 23%, against a bar of 9% and 39% for predicting no change", "least_change_taken_as_resolved": "26%"}, "mean bond length": {"bar": "missed, with an error in a change of 2.7% among films, against a bar of 2% and 22% for predicting no change", "least_change_taken_as_resolved": "4%"}, "mean coordination number": {"bar": "missed, with an error in a change of 13% (15% among films), against a bar of 10% and 69% for predicting no change", "least_change_taken_as_resolved": "17%"}}}, "atoms_in_the_cell": {"B": 8, "O": 65, "P": 2, "Si": 24}, "density_g_per_cm3": 2.158, "youngs_modulus_gpa": 56.854, "mean_coordination": 3.794, "mean_bond_length_angstrom": 1.564, "formation_energy_ev_per_atom": -2.849, "static_dielectric_constant": 3.74, "refractive_index": 1.462, "tauc_gap_ev": 7.945, "bulk_modulus_gpa": 29.452, "shear_modulus_gpa": 24.126, "electronic_dielectric_constant": 2.117, "hse06_gap_between_levels_at_gamma_ev": 7.059, "failures": [], "structure_from_the_learned_potential": {"cubic_cell_side_angstrom": 11.295, "positions_angstrom": {"B": [[5.776, 4.243, 1.984], [10.499, 4.781, 0.728], [7.786, 11.05, 8.454], [7.556, 2.318, 5.71], [6.799, 5.832, 9.403], [6.2, 0.436, 4.662], [2.549, 7.545, 2.584], [0.437, 0.943, 8.998]], "O": [[9.171, 4.817, 0.421], [5.443, 11.101, 10.778], [8.993, 3.275, 2.397], [5.818, 3.519, 3.263], [4.404, 2.975, 5.506], [11.03, 9.965, 7.325], [7.186, 3.308, 6.616], [5.228, 10.45, 1.989], [2.376, 3.471, 7.031], [10.721, 1.642, 3.487], [3.364, 7.551, 10.117], [10.996, 5.314, 1.886], [9.466, 8.693, 5.733], [9.763, 8.365, 10.666], [6.883, 1.134, 5.627], [1.338, 11.205, 2.556], [8.916, 8.476, 8.25], [6.47, 10.724, 8.341], [9.415, 11.175, 0.697], [2.211, 2.933, 0.767], [5.191, 1.038, 3.991], [3.594, 1.253, 7.487], [8.631, 2.588, 4.92], [6.791, 3.845, 1.048], [10.678, 7.912, 1.745], [0.516, 11.222, 5.075], [4.975, 3.538, 7.895], [3.322, 2.645, 3.134], [1.741, 3.155, 9.498], [7.07, 4.794, 8.537], [10.208, 10.406, 3.085], [2.271, 10.354, 6.795], [3.782, 6.891, 2.716], [8.571, 10.847, 7.326], [0.773, 8.64, 5.302], [3.044, 10.79, 0.585], [8.725, 2.252, 11.237], [1.505, 6.79, 2.952], [10.213, 6.308, 9.08], [6.02, 5.767, 2.371], [8.274, 0.843, 2.927], [0.872, 7.341, 10.966], [5.891, 8.145, 3.06], [8.329, 0.081, 9.656], [5.182, 7.537, 0.749], [7.761, 6.712, 9.798], [4.482, 4.204, 1.353], [0.612, 9.786, 0.427], [0.332, 1.784, 7.888], [10.454, 6.827, 4.079], [4.505, 1.6, 1.07], [5.517, 6.047, 9.823], [10.971, 6.68, 6.612], [5.681, 8.691, 9.771], [2.394, 5.275, 10.835], [0.026, 4.126, 11.161], [0.052, 4.379, 7.757], [6.932, 2.272, 8.92], [1.487, 6.446, 8.581], [3.908, 10.317, 8.786], [6.452, 10.405, 4.377], [10.776, 0.933, 9.975], [2.468, 8.811, 2.121], [1.592, 0.204, 9.093], [7.776, 9.698, 2.193]], "P": [[6.541, 3.378, 8.058], [5.238, 7.028, 2.208]], "Si": [[1.11, 3.202, 8.006], [2.03, 6.656, 10.094], [3.614, 2.869, 1.549], [0.077, 0.157, 3.548], [6.325, 9.73, 2.907], [11.204, 6.698, 2.661], [11.104, 8.392, 0.268], [8.333, 3.503, 0.922], [0.849, 10.049, 6.127], [4.559, 0.03, 0.803], [4.706, 2.596, 3.977], [1.598, 3.871, 10.926], [2.821, 11.228, 8.047], [9.154, 7.454, 9.463], [1.836, 10.157, 1.425], [9.158, 2.11, 3.466], [3.832, 2.772, 6.979], [9.463, 9.521, 7.148], [9.306, 0.845, 10.681], [8.921, 10.832, 2.188], [4.938, 7.434, 10.417], [10.727, 7.702, 5.398], [0.044, 5.966, 7.988], [5.381, 10.248, 9.419]]}}, "structure_relaxed_by_dft": {"cubic_cell_side_angstrom": 11.274, "positions_angstrom": {"B": [[5.756, 4.232, 1.977], [10.464, 4.773, 0.709], [7.781, 11.039, 8.427], [7.549, 2.301, 5.719], [6.781, 5.813, 9.394], [6.187, 0.419, 4.664], [2.539, 7.534, 2.573], [0.441, 0.938, 8.981]], "O": [[9.134, 4.821, 0.401], [5.449, 11.091, 10.747], [8.956, 3.285, 2.388], [5.804, 3.494, 3.247], [4.41, 2.957, 5.5], [11.021, 9.94, 7.305], [7.187, 3.285, 6.637], [5.233, 10.416, 1.977], [2.375, 3.473, 7.016], [10.7, 1.658, 3.461], [3.354, 7.543, 10.134], [10.961, 5.306, 1.866], [9.443, 8.693, 5.706], [9.731, 8.364, 10.648], [6.864, 1.126, 5.629], [1.352, 11.203, 2.55], [8.899, 8.477, 8.227], [6.469, 10.692, 8.312], [9.402, 11.155, 0.695], [2.196, 2.906, 0.762], [5.182, 1.021, 3.984], [3.596, 1.254, 7.487], [8.613, 2.579, 4.914], [6.759, 3.845, 1.025], [10.646, 7.906, 1.746], [0.52, 11.23, 5.068], [4.974, 3.538, 7.887], [3.302, 2.633, 3.136], [1.737, 3.143, 9.473], [7.068, 4.755, 8.556], [10.2, 10.392, 3.086], [2.284, 10.335, 6.765], [3.777, 6.882, 2.706], [8.57, 10.852, 7.293], [0.768, 8.641, 5.258], [3.051, 10.768, 0.569], [8.712, 2.254, 11.212], [1.494, 6.774, 2.929], [10.189, 6.31, 9.068], [6.006, 5.748, 2.384], [8.253, 0.84, 2.919], [0.858, 7.332, 10.956], [5.887, 8.116, 3.064], [8.33, 0.078, 9.628], [5.197, 7.508, 0.758], [7.734, 6.709, 9.775], [4.453, 4.202, 1.355], [0.61, 9.78, 0.427], [0.334, 1.773, 7.861], [10.431, 6.803, 4.074], [4.506, 1.597, 1.082], [5.496, 6.025, 9.81], [10.964, 6.699, 6.608], [5.681, 8.671, 9.765], [2.376, 5.261, 10.832], [0.012, 4.107, 11.127], [0.045, 4.376, 7.739], [6.89, 2.236, 8.923], [1.488, 6.432, 8.574], [3.909, 10.287, 8.77], [6.442, 10.365, 4.38], [10.768, 0.943, 9.963], [2.463, 8.805, 2.124], [1.594, 0.192, 9.07], [7.775, 9.663, 2.19]], "P": [[6.531, 3.356, 8.067], [5.231, 7.009, 2.215]], "Si": [[1.102, 3.196, 7.981], [2.02, 6.646, 10.092], [3.597, 2.857, 1.548], [0.088, 0.176, 3.536], [6.324, 9.7, 2.905], [11.17, 6.682, 2.65], [11.072, 8.391, 0.27], [8.302, 3.506, 0.908], [0.855, 10.04, 6.101], [4.565, 0.028, 0.797], [4.694, 2.576, 3.97], [1.586, 3.852, 10.904], [2.826, 11.198, 8.029], [9.124, 7.454, 9.444], [1.842, 10.148, 1.42], [9.133, 2.116, 3.452], [3.83, 2.771, 6.972], [9.447, 9.517, 7.122], [9.294, 0.847, 10.658], [8.912, 10.808, 2.185], [4.931, 7.418, 10.409], [10.704, 7.697, 5.379], [0.041, 5.964, 7.976], [5.385, 10.223, 9.397]]}}, "run_times": ["melt and quench on the learned potential PET-MAD-S 1.6 (with VASP's single points, to correct its pressure), 6 runs (99 to 102 atoms): 4,566 to 5,981 s each on 4 vCPUs (AMD EPYC).", "r²SCAN+rVV10 relaxation in VASP, 6 runs (99 to 102 atoms): 190 to 854 s each on 16 vCPUs (AMD EPYC, Intel Xeon).", "r²SCAN response to a field in VASP, 4 runs (99 to 102 atoms): 1,944 to 5,755 s each on 16 vCPUs (AMD EPYC).", "r²SCAN response to a field in VASP (again, by damped steps, as the Born charges had missed their sum rule), 3 runs (99 to 102 atoms): 1,089 to 2,491 s each on 16 vCPUs (AMD EPYC, Intel Xeon).", "r²SCAN+rVV10 force constants in VASP, 4 runs (99 to 102 atoms): 378 to 977 s each on 16 vCPUs (AMD EPYC, Intel Xeon).", "r²SCAN+rVV10 elastic constants in VASP, 6 runs (99 to 102 atoms): 759 to 1,349 s each on 16 vCPUs (AMD EPYC, Intel Xeon).", "HSE06 levels in VASP, 4 runs (99 to 102 atoms): 158 to 221 s each on 16 vCPUs (AMD EPYC, Intel Xeon).", "r²SCAN optical spectrum in VASP, 4 runs (99 to 102 atoms): 551 to 1,055 s each on 16 vCPUs (AMD EPYC, Intel Xeon)."]}